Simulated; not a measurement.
{"formula": "NpS2I2", "space_group": "C2/m", "property": "relaxed structure and formation energy", "method": {"name": "r²SCAN+rVV10", "program": "dft", "known_error": "On compounds of Pa to Cm in our tests, with or without rVV10, it missed over 50 measured formation enthalpies by 0.07 to 0.08 eV per atom and 147 volumes by 2.2% on average. Its competing phases and elements may have used any of our builds."}, "notes": ["A learned potential took the relaxation's first steps, and DFT finished it. No distortion of lower symmetry was looked for, except any that an order of spins or orbitals brings, so the crystal may be unstable against one.", "The values with spin–orbit coupling rest on a further run, with no atom moved and the spins started along c. All the others leave it out. With Pa to Cm we haven't tested the coupling's effect on the formation energy against measurement, and it can differ much between functionals and between programs.", "In our tests the cohesive energies of Th to Cm missed by up to 1 eV per atom.", "A label such as S1 counts that element's sites, in the structure's order.", "Our list of phases has no other structure of this formula, so none was compared.", "A partly filled 5f shell has several states in r²SCAN, and a calculation can end in one that is up to 0.1 eV per atom above the lowest, with another gap and another ranking of the magnetic orders.", "The moments on neptunium are the spins alone, without the orbital moment, which opposes the spin and is usually as large or larger. The real moments on neptunium, and their order, may be quite different, or they may vanish.", "Neptunium has no stable isotope, so this crystal is radioactive.", "Its gap is called direct or indirect in the zone of the magnetic cell, which is twice as large as the crystal's primitive cell and folds its bands. r²SCAN puts the filled 5f levels of neptunium too high and the empty ones too low, so the real gap may be much wider than r²SCAN's, as it was by 1.5 to 2 eV in our tests of three dioxides.", "With spin–orbit coupling a gap in r²SCAN+rVV10 is usually too narrow, so it needn't be nearer the real one than the gap without.", "r²SCAN+rVV10 can choose the wrong magnetic order, or give one to a crystal that really has none."], "structure": {"cell": {"a": 7.586, "b": 12.998, "c": 7.496, "beta": 111.23}, "sites": [["Np", "4g", 0, 0.1422, 0], ["S", "4i", 0.1098, 0, 0.2914], ["S", "4i", 0.2853, 0, 0.1381], ["I", "8j", 0.2488, 0.1854, 0.7502]], "relaxed_in": "r²SCAN+rVV10", "before_relaxation": {"source": "a calculated one from the Alexandria database", "space_group": "C2/m", "cell": {"a": 7.768, "b": 12.82, "c": 8.2, "beta": 108.8}, "sites": [["Np", "4g", 0, 0.1446, 0], ["S", "4i", 0.1033, 0, 0.2619], ["S", "4i", 0.2725, 0, 0.1149], ["I", "8j", 0.2391, 0.1922, 0.7647]]}}, "values": {"formation_energy_eV_per_atom": -1.128, "energy_above_hull_meV_per_atom": 11, "cohesive_energy_eV_per_atom": 3.92, "band_gap_eV": 0.92, "gap_is_direct": false, "least_direct_gap_eV": 0.95, "density_g_per_cm3": 5.35, "volume_Å3_per_atom": 34.45, "magnetic_order": "antiferromagnetic", "kind_of_order_is_decided_in_this_method": true, "net_moment_μB_per_formula_unit": 0.0, "formation_energy_with_spin_orbit_eV_per_atom": -1.108, "band_gap_with_spin_orbit_eV": 0.79, "dimensions_of_bonding": 2, "is_polar": false, "nearest_neighbours_Å": {"S–S": 2.05, "Np–S": 2.75, "Np–I": 3.1}, "neighbours": {"Np": "4 S at 2.75 Å and 4 I (2 at 3.10 and 2 at 3.15 Å)", "S1": "1 S at 2.05 Å and 2 Np at 2.75 Å", "S2": "1 S at 2.05 Å and 2 Np at 2.75 Å", "I": "2 Np at 3.10 and 3.15 Å (98° apart)"}, "shortest_distances_of_other_pairs_Å": {"Np–Np": 3.7}, "lowest_mixture_of_other_formulas": [{"formula": "NpI3", "space_group": "Cmcm", "share_of_atoms": 0.533, "formation_energy_eV_per_atom": -1.425, "structure_is_from": "the Materials Project"}, {"formula": "NpS3", "space_group": "P2_1/m", "share_of_atoms": 0.267, "formation_energy_eV_per_atom": -1.421, "structure_is_from": "Alexandria"}, {"formula": "S", "share_of_atoms": 0.2}], "energy_above_that_mixture_meV_per_atom": 11}, "notes_on_the_results": {"notes": ["The hull is built from a list of measured and predicted phases of these elements, in the same method. Most of those were relaxed by a learned potential and then loosely by DFT, which in a few left the potential's cell as it was. Where a further search of such a phase's structure and magnetic order ended lower and lowers the hull, that result counts.", "Through its 4 S and 4 I, Np shares a face with 1 Np, and edges with 2 Np.", "The strongest bonds, judged by their lengths, form layers, and the shortest contact between those is S–I at 4.01 Å.", "The formation energy is relative to α-Np, orthorhombic S₈ and solid I₂.", "In its magnetic order, a distortion shifts atoms by up to 0.02 Å, which is averaged out in the structure that is given. Before that averaging, Np has 4 S at 2.73 to 2.77 Å.", "Spin–orbit coupling changes the gap by at most a third, and on average narrows the direct gaps by under a third of the least one, so the bands are taken not to be inverted by it."]}, "run_times": {"relaxation_and_ground_state": ["The learned potential PET-OMat, first guess at the structure, which DFT may not use (10 atoms): 10 s on 4 vCPUs (AMD EPYC).", "r²SCAN+rVV10 single point, 5 runs (10 atoms, spin-polarised): from 73 s (36 k-points, light settings) to 92 s (3×3×3 k-mesh) on 4 vCPUs (AMD EPYC), summing to 6.9 min.", "r²SCAN+rVV10 single point, 18 runs (spin-polarised): from 35 s (20 atoms, 20 k-points, light settings) to 85 s (10 atoms, 192 k-points) on 16 vCPUs, summing to 16 min.", "r²SCAN+rVV10 relaxation, 6 runs (spin-polarised): from 69 s (10 atoms, 5×5×5 k-mesh, 2 steps) to 15 min (20 atoms, 32 k-points, 14 steps) on 16 vCPUs (AMD EPYC), summing to 34 min.", "r²SCAN+rVV10 single point with band energies, 4 runs (20 atoms, spin-polarised): from 2.6 min (18 k-points, bands at 16 k-points) to 6.0 min (72 k-points, bands at 130 k-points) on 16 vCPUs (AMD EPYC), summing to 19 min.", "r²SCAN+rVV10+SOC single point with band energies, 2 runs (20 atoms, 18 k-points): 17 min (bands at 16 k-points) and 88 min (with a search for the band edges over many further k-points) on 16 vCPUs (AMD EPYC).", "Together these used 47 vCPU-hours."]}}